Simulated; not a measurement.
{"formula": "Sc4PtGa3", "space_group": "P4/mmm", "property": "plasma frequency and Fermi velocity", "method": {"name": "r²SCAN", "program": "The DFT code and BoltzTraP2 26.3.1", "known_error": "In our tests on 28 metals, its plasma frequencies missed the measured ones by 13% in the median and were mostly too high, most of all in the magnets Fe and FeSn, at 1.7 and 2.6 times the measured."}, "notes": ["BoltzTraP2 interpolated the bands from 360 irreducible k-points. The sums over the Fermi surface are at 300 K, without spin–orbit coupling. The plasma frequency is Drude's, unscreened. All electrons are taken to have one mean free path λ, which isn't calculated. Correlations that make electrons heavier are left out."], "caution": "The crystal's structure or ground state is in some doubt; see the notes after the results.", "structure": {"cell": {"a": 3.349, "c": 13.139}, "sites": [["Sc", "2g", 0, 0, 0.1193], ["Sc", "2g", 0, 0, 0.3727], ["Pt", "1c", 0.5, 0.5, 0], ["Ga", "1d", 0.5, 0.5, 0.5], ["Ga", "2h", 0.5, 0.5, 0.2468]], "relaxed_in": "r²SCAN", "starting_structure": "a calculated one from the Alexandria database"}, "values": {"plasma_frequency_eV": 3.43, "rms_fermi_velocity_1e5_m_per_s": 4.96, "resistivity_times_mean_free_path_1e-16_ohm_m2": 21.8, "lowest_plasma_frequency_eV": 2.42, "highest_plasma_frequency_eV": 3.84, "resistivity_times_mean_free_path_along_best_axis_1e-16_ohm_m2": 17.9, "resistivity_times_mean_free_path_along_worst_axis_1e-16_ohm_m2": 38.6}, "ground_state": {"method": "r²SCAN", "program": "dft", "energy_above_hull_meV_per_atom": 47, "magnetic_order": "none"}, "notes_on_the_results": {"notes": ["The plasma frequency is 3.84 eV in the ab plane and 2.42 along c, with a root mean square of 3.43. On their own k-mesh, these sums have 0.34 states per eV and atom at the Fermi level.", "The resistivity times λ is 17.9 × 10⁻¹⁶ Ω m² in the ab plane and 38.6 along c, with a harmonic mean of 21.8.", "The remaining notes are on the crystal's structure and ground state.", "Another structure of this formula, one from OQMD in space group Pmm2, lies 26 meV per atom below the crystal."]}, "run_times": {"this_property": ["r²SCAN single point with band energies, 2 runs (8 atoms, 288 k-points): 20 s (bands at 63 k-points) and 31 s (bands at 156 k-points) on 4 vCPUs (Intel Xeon).", "r²SCAN single point with band energies, 3 runs (8 atoms, 288 k-points): from 5 s (bands at 360 k-points) to 13 s (bands at 320 k-points) on 16 vCPUs, summing to 25 s.", "BoltzTraP2, band interpolation and Boltzmann transport, 3 runs (8 atoms, 7 bands): from 4 s (360 irreducible k-points) to 7 s (63 irreducible k-points) on 4 vCPUs (AMD EPYC), summing to 16 s.", "Together these used 11 vCPU-minutes."]}}